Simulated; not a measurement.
{"formula": "Mn2Rh9Pd", "space_group": "P4/mmm", "property": "magnetic ground state among collinear orders", "method": {"name": "r²SCAN", "program": "dft", "known_error": "On metals of V to Ni other than oxides and halides in our tests, it told rightly whether a magnet has a net moment or is an antiferromagnet in 82 of 96, made strong magnets' net moments 14% too large on average, and gave moments to 13 of 22 that have no magnetic order. Its competing phases and elements may have used any of our builds. Put on one zero, their energies agreed within 0.13 meV per atom in nine of ten, but about one magnetic run in fifty ended in another state."}, "notes": ["The moments are spins alone, and a site's is that within a sphere whose radius is about 0.4 of its atom's shortest bond.", "A label such as Rh1 counts that element's sites, in the structure's order.", "Plain r²SCAN's moments in the antiferromagnetic metals that we tested were about right where the measured ones are large, but 1 to 2 μB too high where those are about 2 μB or less. Plain r²SCAN also gives moments, small or large, to many metals that have no magnetic order."], "caution": "Some of these results are doubtful; see the notes after them.", "structure": {"cell": {"a": 3.803, "c": 11.462}, "sites": [["Mn", "2g", 0, 0, 0.3336], ["Rh", "1c", 0.5, 0.5, 0], ["Rh", "2e", 0, 0.5, 0.5], ["Rh", "2h", 0.5, 0.5, 0.3347], ["Rh", "4i", 0, 0.5, 0.1692], ["Pd", "1a", 0, 0, 0]], "relaxed_in": "r²SCAN", "starting_structure": "a calculated one from the Alexandria database"}, "values": {"magnetic_order": "antiferromagnetic", "kind_of_order_is_decided_in_this_method": true, "net_moment_μB_per_formula_unit": 0.0, "site_moments_μB": {"Mn": [3.68, -3.68], "Rh1": [0.5, -0.5], "Rh4": [0.34, -0.34], "Pd": [0.35, -0.35]}, "list_of_orders": [{"order": "the ground state's order (spins opposed in all of the Mn–Mn pairs at 3.79 Å, none at 3.81 Å and none at 7.64 Å)", "energy_meV_per_magnetic_atom": -41}, {"order": "spins opposed in none of the Mn–Mn pairs at 3.79 Å, half at 3.81 Å and none at 7.64 Å", "energy_meV_per_magnetic_atom": -13.9}, {"order": "spins opposed in none of the Mn–Mn pairs at 3.79 Å, half at 3.81 Å and all at 7.64 Å", "energy_meV_per_magnetic_atom": -13.4}, {"order": "spins opposed in none of the Mn–Mn pairs at 3.79 Å, all at 3.81 Å and all at 7.64 Å", "energy_meV_per_magnetic_atom": -12.1}, {"order": "parallel spins", "energy_meV_per_magnetic_atom": 0}]}, "ground_state": {"method": "r²SCAN", "program": "dft", "energy_above_hull_meV_per_atom": 66}, "notes_on_the_results": {"notes": ["By their coarse meshes of k-points, the list's energies can be several meV off.", "Spins are opposed in 1/5 of the Mn–Mn pairs at 3.81 Å and in half at 5.38 Å. The spins form (001) layers 3.8 to 7.6 Å apart, two up and two down.", "This is the lowest state found from 13 collinear starts. The list's distances and energies, per Mn, are from rougher runs with fewer k-points, on the structure relaxed from parallel spins. With the two compared states relaxed and with the full k-points, this state lies 40 meV per Mn below parallel spins. The list leaves out further states, from −9.9 up."]}}